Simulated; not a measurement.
{"material": "amorphous Sn₅₂In₃₈Si₁₀ oxide", "nominal_atomic_percent": {"In": 13.52, "O": 64.41, "Si": 3.56, "Sn": 18.51}, "how_its_cells_were_made": "The learned potential PET-MAD-S 1.6 cooled 6 melts of about 103 atoms (starting temperature 3300 to 3800 K) at 73 to 84 K/ps, with its pressure corrected to DFT's, to 45% of their starting temperature, and then to 300 K in a few ps. VASP, in r²SCAN+rVV10 without spin, then relaxed each glass's atoms and volume at 0 K. Springs kept the hot anions from pairing. So fast a quench leaves more disorder than a real glass has, and the composition may really crystallise or unmix.", "cell": "Number 5 of 6. One cell's values scatter about the glass's.", "atoms_in_the_cell": {"In": 14, "O": 67, "Si": 4, "Sn": 19}, "structure": {"method": "A learned potential's quench, last relaxed in r²SCAN+rVV10 by our DFT code.", "cubic_cell_side_angstrom": 10.978, "positions_angstrom": {"In": [[4.13, 5.06, 5.31], [1.73, 6.21, 1.71], [1.23, 1.34, 9.91], [3.78, 3.6, 0.64], [2.47, 10.17, 4.12], [4.6, 7.82, 2.97], [7.62, 8.51, 1.34], [8.64, 4.76, 7.06], [6.57, 10.17, 7.34], [9.8, 6.99, 10.57], [3.64, 8.62, 7.36], [0.98, 2.69, 2.17], [7.15, 7.01, 4.88], [10.97, 9.68, 1.75]], "O": [[10.63, 1.58, 6.56], [7.92, 5.2, 3.84], [4.59, 10.59, 7.11], [1.96, 9.65, 8.15], [7.01, 4.61, 8.93], [9.18, 4.73, 10.84], [2.67, 7.19, 3.2], [2.38, 1.94, 0.54], [8.94, 7.9, 5.45], [8.2, 8.95, 8.08], [9.06, 6.41, 8.26], [7.88, 2.05, 0.44], [0.51, 7.02, 6.56], [5.53, 7.55, 1.12], [7.69, 0.58, 8.52], [5.66, 8.26, 7.72], [6.72, 4.58, 1.62], [5.4, 4.05, 3.87], [1.48, 10.43, 10.79], [9.57, 3.49, 8.62], [0.01, 2.78, 10.66], [2.46, 7.17, 8.59], [0.08, 6.57, 3.42], [2.89, 8.5, 5.45], [5.13, 6.73, 4.66], [2.01, 5.41, 5.09], [5.02, 1.04, 4.75], [0.73, 7.59, 0.45], [5.19, 2.42, 7.64], [8.94, 6.77, 1.58], [8.31, 2.8, 6.31], [9.41, 0.81, 4.18], [4.4, 9.94, 3.07], [2.01, 9.6, 2.14], [0.39, 5.29, 9.57], [10.63, 0.92, 1.71], [7.43, 10.31, 5.41], [5.54, 3.07, 10.45], [2.87, 3.78, 2.53], [5.23, 6.27, 9.71], [7.74, 7.48, 10.33], [6.68, 8.55, 3.39], [3.99, 5.25, 7.37], [3.57, 5.81, 0.69], [10.34, 0.43, 8.98], [2.25, 0.42, 5.72], [0.37, 4.7, 1.53], [9.52, 9.23, 0.31], [0.46, 9.26, 4.26], [10.29, 9.92, 6.59], [3.5, 8.3, 10.67], [9.81, 3.25, 2.93], [2.54, 1.08, 3.0], [1.28, 3.98, 7.16], [4.5, 10.95, 10.93], [0.86, 3.0, 4.55], [4.94, 2.01, 1.79], [10.26, 4.58, 5.57], [6.96, 5.97, 6.72], [3.16, 4.02, 9.57], [7.08, 0.2, 2.25], [2.15, 1.41, 8.08], [9.13, 9.51, 2.77], [3.45, 3.02, 5.41], [7.16, 10.24, 10.78], [10.64, 8.46, 9.12], [7.45, 2.58, 3.35]], "Si": [[10.39, 4.05, 9.95], [6.86, 4.07, 3.16], [0.97, 4.26, 5.61], [4.46, 7.02, 10.96]], "Sn": [[8.78, 1.42, 2.29], [2.1, 5.27, 8.38], [3.0, 0.07, 1.2], [7.33, 3.95, 10.85], [6.13, 0.88, 0.51], [9.94, 7.97, 7.28], [6.13, 10.56, 3.9], [9.84, 2.61, 4.93], [3.8, 1.42, 6.67], [1.64, 8.59, 9.87], [9.74, 5.35, 2.66], [1.31, 7.38, 4.77], [9.14, 1.7, 7.84], [9.45, 9.76, 4.7], [6.92, 6.94, 8.6], [5.01, 4.07, 8.66], [8.84, 10.06, 9.65], [0.91, 0.06, 7.14], [4.04, 2.41, 3.57]]}}, "density": {"method": "The volume that VASP's r²SCAN+rVV10 gave after the learned potential's quench.", "known_error": "It was 4% from the measured density (root mean square) in 45 oxide glasses and dense films.", "g_per_cm3": 6.33}, "thermal_conductivity": {"method": "Calculated by the harmonic theory of Allen and Feldman, in r²SCAN+rVV10 without spin, by our plane-wave PAW DFT code. That relaxed the cell's atoms again at its volume, to 0.003 eV/Å, and found its force constants by perturbation theory, at 500 eV and Γ. They were interpolated to 4×4×4 wavevectors, with the long-ranged forces of the Born charges. A mode's diffusivity sums its couplings to the others by the heat flux, and we gave that sum's delta function a Gaussian's standard deviation of 1.1 meV, which is four spacings of the lower half of the modes. The modes have Bose–Einstein statistics, and the structure is frozen at every temperature. Anharmonicity, the long free paths of sound waves, any electrons' heat and a film's interfaces are left out.", "known_error": "It usually reads low, and it failed its check on films. For about 55 bulk oxide glasses at room temperature, it gave a median 0.8 of the measured value, and 0.65 to 1.1 for eight in ten. About a quarter of those were measured as diffusivities, which we multiplied by our own heat capacities. For 19 oxide and nitride films the median was 0.8 too, but that range was 0.5 to 1.6, and it predicted the changes between one laboratory's films no better than assuming none. In–Zn and In–Ga–Zn oxides read 0.45 to 0.75, and no oxide of Hf or Zr could be checked. Other temperatures are nearly unchecked, and the cold values can be much lower still, as Si₃N₄'s was at 100 K.", "at_300_k_w_per_m_k": 0.753, "along_x_y_and_z_at_300_k_w_per_m_k": [0.817, 0.709, 0.732], "by_temperature_w_per_m_k": {"100 K": 0.419, "150 K": 0.552, "200 K": 0.644, "250 K": 0.708, "300 K": 0.753, "400 K": 0.808, "500 K": 0.838, "600 K": 0.856}}, "dielectric_response": {"method": "Perturbation theory in r²SCAN+rVV10 by our DFT code, on a shifted 2×2×2 mesh, with the ions' part from the harmonic modes at Γ. One soft mode can dominate that part in a cell.", "known_error": "These weren't themselves checked against measurements. In 356 oxide cells both constants were a median 2% above those of a method in VASP, whose static constant erred by about 25% against measured oxides. That one was 1.6 to 1.8 times too high for five of nine films with much La or Zr, and only 0.4 to 0.6 of the four highest measured constants, those of Nb₂O₅, SrTa₂O₆, LaLuO₃ and a bismuth borate.", "electronic_dielectric_constant": 4.14, "static_dielectric_constant": 14.0, "mean_born_charges_e": {"In": 3.37, "O": -2.05, "Si": 3.37, "Sn": 4.03}}, "run_times": ["r²SCAN+rVV10 relaxation, perturbation theory with a field and Allen–Feldman sums in our DFT code (104 atoms): 738 s on 16 vCPUs (AMD EPYC)."]}